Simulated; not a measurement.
{"formula": "CsMn4O8", "space_group": "C2/m", "property": "effective masses", "method": {"name": "r²SCAN+U without spin–orbit coupling or phonons, as the bare bands' conductivity masses, averaged over each edge's carriers at 300 K", "program": "The DFT code and BoltzTraP2 26.3.1", "known_error": "We have no test on magnets, whose masses depend strongly on the functional and the U."}, "notes": ["A carrier's mass is the harmonic mean over directions.", "The distance to the next band is the least at one k-point, among the states within 0.1 eV of the edge.", "A density-of-states mass is that of one band with both spins which would hold as many carriers.", "The moments are held in their order, which a real crystal may have lost at 300 K. Another order, even of nearly the same energy, can halve or double a heavy mass.", "Values are capped at 50 mₑ. A heavier mass is only rough, and the interpolation's noise can make it far too light.", "These masses can depend strongly on the U, and with the same U two codes differed by a quarter in one of our tests. Real carriers in such a crystal may hop as small polarons, which are left out.", "Coordinates of k are in the reciprocal axes of the conventional cell.", "The remaining notes are on the crystal's structure and ground state.", "In our tests on oxides, the gap in r²SCAN with a U missed measured ones by 0.5 eV on average, and was about as often too wide as too narrow.", "r²SCAN+U can choose the wrong magnetic order, or give one to a crystal that really has none."], "caution": "Some of these results are doubtful; see the notes after them.", "values": {"electron_mass_mₑ": 2.4, "electron_masses_by_direction_mₑ": {"along b": 1.2, "along a": 2.6, "normal to the ab plane": "over 50"}, "electron_density_of_states_mass_mₑ": 2.4, "effective_density_of_conduction_states_at_300_K_per_cm3": 9.2e+19, "conduction_bottom_at": "zone-boundary point k = (1, 0, 0)", "distance_to_the_next_conduction_band_of_its_spin_eV": 0.12, "distance_to_the_conduction_bottom_of_the_other_spin_eV": 0.33, "hole_mass_mₑ": 2.6, "hole_masses_by_direction_mₑ": {"at 11° from a": 1.8, "along b": 1.8, "at 11° from the normal to the ab plane": 17}, "hole_density_of_states_mass_mₑ": 3.1, "effective_density_of_valence_states_at_300_K_per_cm3": 1.4e+20, "valence_top_at": "near k = (0, 0.48, 0.49)", "distance_to_the_next_valence_band_of_its_spin_eV": 2.02, "distance_to_the_valence_top_of_the_other_spin_eV": 1.71}, "structure": {"cell": {"a": 10.14, "b": 5.711, "c": 7.946, "beta": 113.66}, "sites": [["Cs", "2a", 0, 0, 0], ["Mn", "2c", 0, 0, 0.5], ["Mn", "2d", 0, 0.5, 0.5], ["Mn", "4f", 0.25, 0.25, 0.5], ["O", "4i", 0.2074, 0, 0.6344], ["O", "4i", 0.2725, 0, 0.36], ["O", "8j", 0.0441, 0.2463, 0.3692]], "relaxed_in": "r²SCAN+U (U = 1.7 eV on Mn)", "starting_structure": "a calculated one, made by putting other elements into a structure from the Materials Project or the Crystallography Open Database and relaxing it with the learned potential PET-OMat"}, "ground_state": {"method": "r²SCAN+U", "program": "dft", "energy_above_hull_meV_per_atom": 15, "magnetic_order": "ferrimagnetic", "kind_of_order_is_decided_in_this_method": false}, "notes_on_the_results": {"notes": ["Electrons, whose edge lies at the zone-boundary point k = (1, 0, 0): 1.18 mₑ along b, 2.64 along a and 76 normal to the ab plane, with a harmonic mean of 2.41. Their density-of-states mass, that of one band with both spins which would hold as many carriers as all their valleys do, is 2.37 mₑ. At the edge's own wavevector, the next band of its spin lies 0.18 eV higher. Among the states within 0.1 eV of the edge, that vertical distance falls to about 0.12 eV. The other spin's edge lies about 0.33 eV higher.", "The gap of these bands, 0.59 eV, is well under HSE06's, 1.76, but HSE06 can overstate the gaps of such compounds, so either may be the nearer.", "The real crystal may be a metal, without these band edges.", "The remaining notes are on the crystal's structure and ground state.", "The magnetic order is undecided, since the lowest states are too close to rank with confidence."]}, "run_times": {"this_property": ["r²SCAN+U single point with band energies, 6 runs (13 atoms, 240 k-points, spin-polarised): from 7 s (bands at 1 k-point) to 49 s (bands at 260 k-points) on 16 vCPUs, summing to 3.0 min.", "BoltzTraP2, band interpolation and Boltzmann transport (13 atoms, 5 bands, 587 irreducible k-points): 8 s on 4 vCPUs (AMD EPYC).", "Together these used 49 vCPU-minutes."]}}